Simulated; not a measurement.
{"formula": "Gd3Rh2Cd3", "space_group": "P-62m", "property": "electric field gradients and quadrupole couplings", "method": {"name": "r²SCAN", "program": "dft", "known_error": "In our tests on 74 crystals, none a known magnet or with a U, 83 quadrupole couplings lay typically 10% from the measured ones, but small ones can be far off, and in four salts with nearly degenerate d orbitals Fe's Mössbauer splittings were mostly 1.6 to 3 times too large."}, "notes": ["The gradients are for atoms at rest. Vzz is the tensor's principal value of largest size. A coupling is the size of eQVzz/h, for the isotope's tabulated quadrupole moment Q (Stone, IAEA, INDC(NDS)-0833, 2021).", "Spin–orbit coupling is left out, which can move the gradients at and beside Gd. In our tests it moved some heavy elements' by next to nothing, and Bi's in Bi₂Se₃ by over half.", "The gradient at Gd is less sure than the known error says: in our tests on three metals, Gd's was 0.4 to 1.6 times the measured one.", "The gradients are those of the magnetic state, whose order, uneven filling of the orbitals or slight distortion can give a site a gradient or an asymmetry that the structure's symmetry forbids. Where it makes a site's atoms differ, the largest is given. An NQR line leaves out the hyperfine field of that order, which would split it.", "The remaining notes are on the crystal's structure and ground state.", "r²SCAN can choose the wrong magnetic order in a metal."], "caution": "Some of these results are doubtful; see the notes after them.", "values": {"sites": {"Gd": {"Vzz_1e21_V_per_m2": 12.0, "asymmetry": 0.08, "Vzz_axis": "at right angles to c", "isotope": "155Gd", "quadrupole_coupling_size_MHz": 369, "highest_NQR_line_MHz": 185}, "Rh": {"Vzz_1e21_V_per_m2": 8.62, "asymmetry": 0.0}, "Cd": {"Vzz_1e21_V_per_m2": 8.62, "asymmetry": 0.55}}}, "structure": {"cell": {"a": 7.522, "c": 3.736}, "sites": [["Gd", "3f", 0.4236, 0, 0], ["Rh", "2d", "1/3", "2/3", 0.5], ["Cd", "3g", 0.7707, 0, 0.5]], "relaxed_in": "r²SCAN", "starting_structure": "a guess, made by putting other elements into another crystal's structure, and relaxing or resizing it with learned potentials"}, "ground_state": {"method": "r²SCAN", "program": "dft", "energy_above_hull_meV_per_atom": 1, "magnetic_order": "ferromagnetic"}, "notes_on_the_results": {"notes": ["Among the atoms of Gd, Vzz lies along 3 different directions.", "At Rh and Cd, a coarser mesh of k-points may change the gradient by up to a quarter, or by 0.04 × 10²¹ V/m² where it is small."]}, "run_times": {"this_property": ["r²SCAN single point with electric field gradients, 2 runs (8 atoms, spin-polarised): 2.0 min (1,377 k-points) and 4.0 min (2,662 k-points) on 16 vCPUs (Intel Xeon)."]}}